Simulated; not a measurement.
{"formula": "CaYIr4", "space_group": "F-43m", "property": "electric field gradients and quadrupole couplings", "method": {"name": "r²SCAN", "program": "dft", "known_error": "These runs use's own PAW data, which differ from the ground state's."}, "notes": ["The gradients are for atoms at rest. Vzz is the tensor's principal value of largest size. A coupling is the size of eQVzz/h, for the isotope's tabulated quadrupole moment Q (Stone, IAEA, INDC(NDS)-0833, 2021).", "Spin–orbit coupling is left out, which can move the gradients at and beside Ir. In our tests it moved some heavy elements' by next to nothing, and Bi's in Bi₂Se₃ by over half."], "values": {"sites": {"Ca": {"Vzz_1e21_V_per_m2": 0.0}, "Y": {"Vzz_1e21_V_per_m2": 0.0}, "Ir": {"Vzz_1e21_V_per_m2": -21.0, "asymmetry": 0.0, "Vzz_axis": "along ⟨111⟩", "isotope": "191Ir", "quadrupole_coupling_size_MHz": 414, "highest_NQR_line_MHz": 207}}}, "structure": {"cell": {"a": 7.531}, "sites": [["Ca", "4a", 0, 0, 0], ["Y", "4c", 0.25, 0.25, 0.25], ["Ir", "16e", 0.6251, 0.6251, 0.6251]], "relaxed_in": "r²SCAN", "starting_structure": "a calculated one from the Alexandria database"}, "ground_state": {"method": "r²SCAN", "program": "dft", "energy_above_hull_meV_per_atom": 0, "magnetic_order": "none"}, "notes_on_the_results": {"notes": ["Among the atoms of Ir, Vzz lies along 4 different directions.", "By Löwdin's projections in the DFT code, Ir's d orbitals hold 8.00 electrons, and dxy + dx²−y² − (dxz + dyz)/2 − dz² is +0.31, with z along the axis of Vzz. These counts move charge from anions to cations, so they compare only between sites with like neighbours, and to about 0.03 electron. A positive imbalance makes Vzz more positive, but uneven p orbitals, which aren't counted, often outweigh it.", "The gradient at Ir is less sure than the known error says."]}, "run_times": {"this_property": ["r²SCAN single point with electric field gradients (6 atoms, 16×16×16 k-mesh): 49 s on 4 vCPUs (Intel Xeon).", "r²SCAN single point with electric field gradients on a coarser k-mesh as a check (6 atoms, 12×12×12 k-mesh): 20 s on 4 vCPUs (Intel Xeon).", "r²SCAN single point (6 atoms, 1,024 k-points): 11 s on 4 vCPUs (AMD EPYC).", "Together these used 5.3 vCPU-minutes."]}}